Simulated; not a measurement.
{"step": "Ru(CH2CHCH2)* → Ru* + CH2CHCH2*", "face": "Ru(0001)", "about": "Part of a network of reactions for the thermal atomic layer deposition of Ru on itself. The slab was cut from the crystal at rev-vdW-DF2's lattice (a = 2.711, c = 4.276 Å), and is 6.4 Å thick, with its lowest 50% of atoms held. In rev-vdW-DF2's tests of this slab with Cl, CO and an adatom, a finer k-mesh than the energies' moved an energy of adsorption by up to 0.01 eV (0.5%), a wider cell (where the site was the same) by 0.01 eV (0.6%), and more held layers by 0.07 eV (3.3%), where the percentages are of those energies' mean size.", "method": "Plane-wave PAW DFT in our DFT code. rev-vdW-DF2 made the structures and vibrations, from starts that learned potentials proposed, and r²SCAN+rVV10, optB88-vdW and RPBE are single points on those structures. optB88-vdW is close kin to rev-vdW-DF2, so their agreement shows little, and RPBE has no dispersion, so it binds large fragments too weakly. A star marks what is adsorbed. Each fragment is alone in its cell on a clean face, where a film that grows is crowded and rough. Energies are electronic, with no zero-point energy unless they say so. The slab is Ru64, with its lowest 32 atoms held, in a cell of 1.02 nm² by 25 Å, with a dipole correction. Its k-mesh is 2×2 shifted for structures and 3×3 shifted for energies, which are extrapolated from a Gaussian smearing of 0.2 eV. Each energy had a search for lower electronic states. rev-vdW-DF2's also tested for a magnet, and the other methods have spin only where it found one. Wavenumbers are with the slab held still, so by the reduced mass the stretch of a bond to one of its atoms is too low, by up to about half where that atom is much the lighter. Reactants and products are each at their lowest found, and apart, from runs that aren't among those timed here. Atoms count as bonded within 1.22 times the sum of their covalent radii plus 0.1 Å, and hollows of different stacking aren't told apart.", "search": "The learned potential PET-MAD began 32 scans, and refined the lowest, which it also tried at 24 other places. Another learned potential climbed from 32 copies of the lowest tops. DFT tried 4 of the lowest paths, and a lower one may exist. Moves between sites and conformers are taken to be faster than the step. One calculator jumped between all these structures, which is the likely cause of any warning on its trajectory's energy.", "known_errors": ["Against 15 barriers of small molecules on Ru, Rh, Ir and NiAl, derived from measurements (three are those of functionals that match molecular beams, one of them RPBE), the mean absolute error was 0.41 eV (46% of the mean size) in rev-vdW-DF2, 0.50 (55%) in r²SCAN+rVV10, 0.35 (39%) in optB88-vdW and 0.16 (18%) in RPBE. On average rev-vdW-DF2 put the 7 from the gas 0.56 eV (77%) too low, the 5 splittings on the surface 0.29 eV (31%) too low and the 3 recombinations 0.28 eV (22%) too high. In rev-vdW-DF2, 29 differences between them of over 0.2 eV (0.87 on average) were 58% off, and 86% had the right sign. So rev-vdW-DF2 missed our pass mark (0.2 eV and 25%, with differences under 50% off and 85% right in sign). RPBE met it. Trends between faces are barely tested. No measured case had a halogen, a precursor or a large ligand, or was on Mo or a silicide.", "In all 26 whole reactions that were checked against tabulated enthalpies (of metal halides, carbonyls and RuO₄), all four methods put the way from the gaseous precursor to the film too far uphill, by a mean 1.6 to 1.9 eV a molecule (47% to 57% of the mean size). Their spread doesn't show this error, and how it's shared among the steps is unknown.", "A random 162 steps were searched again on PET-MAD alone, about three times as hard and from another seed. In rev-vdW-DF2 its top was over 0.1 eV lower (about 14% of a typical barrier) in 24, and that much higher in 11. Only 10 of the lower ones were converged saddles that lead to the products, and those were at most 0.5 eV lower.", "As a test of the program alone, VASP made r²SCAN+rVV10 single points on the same structures for 1099 steps of smaller fragments without spin. Its barriers differed from our DFT code's by a mean 0.004 eV (0.6% of their mean size), and by at most 0.03."], "outcome": "The top is a saddle that was converged on DFT's forces, with a negative curvature along its mode. DFT relaxations from its two sides gave the structures before and after it. Those could stop at 0.05 eV/Å, so either may be a shelf and no true minimum.", "top_above_the_reactants_eV": {"rev-vdW-DF2": 0.41, "r²SCAN+rVV10": 0.38, "optB88-vdW": 0.56, "RPBE": 1.02, "range": "0.64 eV, 108% of their mean size (0.18 eV without RPBE)"}, "reaction_energy_eV": {"rev-vdW-DF2": -0.08, "r²SCAN+rVV10": -0.15, "optB88-vdW": 0.1, "RPBE": 0.54, "range": "0.69 eV, 317% of their mean size (0.25 eV without RPBE)", "signs": "differ"}, "rates": {"about": "By transition-state theory, at kT/h over the highest in free energy of the top and the two sides, with no tunnelling, diffusion or count of equivalent paths. Where two fragments meet, a constant is per site, and is to be multiplied by both coverages. The adsorbate's atoms vibrate harmonically on a rigid slab, with imaginary modes and those under 50 cm⁻¹ raised to that, which understates the entropy of what is loosely bound.", "°C": [200, 300, 400], "forward": {"rev-vdW-DF2_zero_point_change_to_the_top_eV": -0.11, "rev-vdW-DF2_prefactor_over_the_top_at_300_°C_per_s": "3.2e+11", "log10_rate_constant_per_s": {"rev-vdW-DF2": [8.4, 8.9, 9.3], "r²SCAN+rVV10": [8.7, 9.2, 9.5], "optB88-vdW": [6.8, 7.6, 8.2], "RPBE": [1.8, 3.5, 4.7], "range": [6.9, 5.7, 4.8], "range_without_RPBE": [1.9, 1.6, 1.3]}}, "backward": {"rev-vdW-DF2_zero_point_change_to_the_top_eV": -0.01, "rev-vdW-DF2_prefactor_over_the_top_at_300_°C_per_s": "3.5e+12", "log10_rate_constant_per_s": {"rev-vdW-DF2": [7.5, 8.4, 9.0], "r²SCAN+rVV10": [7.0, 8.0, 8.7], "optB88-vdW": [7.8, 8.6, 9.2], "RPBE": [7.5, 8.4, 9.0], "range": [0.8, 0.6, 0.5], "range_without_RPBE": [0.8, 0.6, 0.5]}}}, "in_rev-vdW-DF2": {"apart": {"Ru(CH2CHCH2)*": "Ru to 3 Ru", "Ru*": "Ru to 3 Ru", "CH2CHCH2*": "C to 3 Ru (×2); C to 1 Ru"}, "along_the_path": {"before": {"eV_against_the_top_on_the_structures_mesh": -0.1, "parting_Ru1–C7_Å": 2.35, "bonded": "Ru to 3 Ru; C to 2 Ru; H to 1 Ru; C to 1 Ru (×2)"}, "top": {"eV_against_the_top_on_the_structures_mesh": 0.0, "parting_Ru1–C7_Å": 2.93, "bonded": "Ru to 3 Ru; C to 2 Ru; C to 1 Ru (×2)"}, "after": {"eV_against_the_top_on_the_structures_mesh": 0.0, "parting_Ru1–C7_Å": 3.04, "bonded": "Ru to 3 Ru; C to 2 Ru (×2); C to 1 Ru"}}, "at_the_top": {"bonds_to_the_slab_Å": {"Ru1–Ru(s)": [2.35, 2.36, 2.48], "C2–Ru(s)": [2.25, 2.43], "C5–Ru(s)": [2.14], "C7–Ru(s)": [2.18]}, "own_bonds_Å": {"C2–H3": 1.14, "C2–H4": 1.1, "C2–C5": 1.44, "C5–H6": 1.1, "C5–C7": 1.49, "C7–H8": 1.13, "C7–H9": 1.13}, "bader_charge_e": -0.49, "bader_charges_e": {"Ru1": -0.03, "C2": -0.24, "H3": 0.01, "H4": 0.04, "C5": -0.1, "H6": 0.04, "C7": -0.2, "H8": -0.0, "H9": -0.01}, "work_function_eV": {"clean": 5.3, "with_it": 4.36}, "d_band_centre_of_the_bonded_atoms_when_clean_eV": -1.46, "largest_move_of_a_slab_atom_Å": 0.17, "wavenumbers_cm-1": "57i 102 112 147 174 207 314 361 421 461 543 722 790 894 967 979 1031 1110 1126 1304 1333 1347 2569 2622 2658 2960 3022", "structure_Å": "Ru1 0.00 0.00 1.76; C2 2.40 3.24 1.89; H3 2.50 2.11 2.03; H4 3.25 3.76 2.35; C5 1.08 3.77 2.14; H6 1.00 4.70 2.70; C7 -0.13 2.91 2.00; H8 -1.06 3.53 2.15; H9 -0.24 2.12 2.80; Ru(s) -1.45 -0.70 0.05; Ru(s) 1.49 -0.69 0.06; Ru(s) -0.01 1.85 0.11; Ru(s) 1.41 4.08 0.04; Ru(s) 2.78 1.73 0.02"}}, "run_times": ["a search for a fragment's poses with the learned potential PET-MAD (73 atoms): 487 s on 16 vCPUs (AMD EPYC).", "a search for a step's saddles with the learned potential PET-MAD (73 atoms): 1,352 s on 16 vCPUs (AMD EPYC).", "rev-vdW-DF2 search for a saddle and its ends in our DFT code, with the learned potential PET-MAD choosing the steps, 2 runs (73 atoms): 372 to 3,551 s each on 16 vCPUs (AMD EPYC).", "rev-vdW-DF2 relaxation of a slab in our DFT code (64 atoms): 29 s on 16 vCPUs (AMD EPYC).", "rev-vdW-DF2 single point on a slab in our DFT code, with a search for lower electronic states, 3 runs (64 to 73 atoms): 18 to 335 s each on 16 vCPUs (AMD EPYC).", "r²SCAN+rVV10 single point on a slab in our DFT code, with a search for lower electronic states, 2 runs (64 to 73 atoms): 115 to 341 s each on 16 vCPUs (AMD EPYC, Intel Xeon).", "optB88-vdW single point on a slab in our DFT code, with a search for lower electronic states, 2 runs (64 to 73 atoms): 35 to 64 s each on 16 vCPUs (AMD EPYC).", "RPBE single point on a slab in our DFT code, with a search for lower electronic states, 2 runs (64 to 73 atoms): 31 to 42 s each on 16 vCPUs (AMD EPYC).", "searches for saddles and their ends with a learned potential, and not DFT (73 atoms): 16 s on one shared H100.", "rev-vdW-DF2 force constants of an adsorbate by finite differences in our DFT code, 2 runs (73 atoms): 802 to 972 s each on 16 vCPUs (Intel Xeon)."]}